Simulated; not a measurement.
{"formula": "W2CrFe3", "space_group": "R-3m", "property": "electric field gradients and quadrupole couplings", "method": {"name": "r²SCAN", "program": "dft", "known_error": "In our tests on 74 crystals, none a known magnet or with a U, 83 quadrupole couplings lay typically 10% from the measured ones, but small ones can be far off, and in four salts with nearly degenerate d orbitals Fe's Mössbauer splittings were mostly 1.6 to 3 times too large."}, "notes": ["The gradients are for atoms at rest. Vzz is the tensor's principal value of largest size. A coupling is the size of eQVzz/h, for the isotope's tabulated quadrupole moment Q (Stone, IAEA, INDC(NDS)-0833, 2021).", "Spin–orbit coupling is left out, which can move the gradients at and beside W. In our tests it moved some heavy elements' by next to nothing, and Bi's in Bi₂Se₃ by over half.", "We haven't compared a gradient at W with measurement, so the known error doesn't cover it.", "The gradients are those of the magnetic state, whose order, uneven filling of the orbitals or slight distortion can give a site a gradient or an asymmetry that the structure's symmetry forbids. Where it makes a site's atoms differ, the largest is given. An NQR line leaves out the hyperfine field of that order, which would split it.", "The remaining notes are on the crystal's structure and ground state.", "r²SCAN puts the magnetic metals Cr, Fe and Co too low in energy beside many of their compounds, so one that has been made can seem unstable, most of all where that element is among its competing phases.", "r²SCAN can give a metal moments that are too large, or that the real one lacks, and can choose the wrong order."], "caution": "Some of these results are doubtful; see the notes after them.", "structure": {"cell": {"a": 4.75, "c": 11.647}, "sites": [["W", "6c", 0, 0, 0.3731], ["Cr", "3a", 0, 0, 0], ["Fe", "9d", 0.5, 0, 0.5]], "relaxed_in": "r²SCAN", "starting_structure": "a calculated one from the Alexandria database"}, "values": {"sites": {"W": {"Vzz_1e21_V_per_m2": 2.16, "asymmetry": 0.0}, "Cr": {"Vzz_1e21_V_per_m2": -0.58, "asymmetry": 0.0, "Vzz_axis": "along c", "isotope": "53Cr", "quadrupole_coupling_size_MHz": 2.09, "highest_NQR_line_MHz": 1.05}, "Fe": {"Vzz_1e21_V_per_m2": -3.31, "asymmetry": 0.05}}}, "ground_state": {"method": "r²SCAN", "program": "dft", "energy_above_hull_meV_per_atom": 196, "magnetic_order": "antiferromagnetic"}, "notes_on_the_results": {"notes": ["By Löwdin's projections, Cr's d orbitals hold 5.30 electrons, and dxy + dx²−y² − (dxz + dyz)/2 − dz² is −0.06, with z along the axis of Vzz. These counts move charge from anions to cations, so they compare only between sites with like neighbours, and to about 0.03 electron. A positive imbalance makes Vzz more positive, but uneven p orbitals, which aren't counted, often outweigh it.", "At W and Fe, a coarser mesh of k-points may change the gradient by up to a quarter, or by 0.04 × 10²¹ V/m² where it is small."]}, "run_times": {"this_property": ["r²SCAN single point with electric field gradients, 2 runs (12 atoms, spin-polarised): 26 s (784 k-points) and 35 s (1,323 k-points) on 16 vCPUs (AMD EPYC).", "r²SCAN single point (12 atoms, 784 k-points, spin-polarised): 31 s on 16 vCPUs (AMD EPYC).", "Together these used 25 vCPU-minutes."]}}